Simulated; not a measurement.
{"formula": "PdSe2Br6", "space_group": "P-1", "property": "relaxed structure and formation energy", "method": {"name": "r²SCAN+rVV10", "program": "dft", "known_error": "On crystals of molecules or chains in our tests, it missed measured formation enthalpies by 0.07 eV per atom and volumes by 3% on average. Its competing phases and elements may have used any of our builds. Put on one zero, their energies agreed within 0.13 meV per atom in nine of ten, but about one magnetic run in fifty ended in another state."}, "notes": ["A learned potential took the relaxation's first steps, and DFT finished it. No distortion of lower symmetry was looked for, except any that an order of spins or orbitals brings, so the crystal may be unstable against one.", "The hull is built from a list of measured and predicted phases of these elements, in the same method. Most of those were relaxed by a learned potential and then loosely by DFT, which in a few left the potential's cell as it was.", "In our tests the cohesive energies of 22 transition metals missed by 0.4 eV per atom on average, and a compound carries its elements' errors in proportion.", "The cohesive energy is relative to free atoms, and not to free molecules.", "A label such as Br1 counts that element's sites, in the structure's order.", "The formation energy is relative to fcc Pd (ferromagnetic in r²SCAN+rVV10, unlike the real metal; the moments lower that metal by about 10 meV per Pd atom), trigonal Se and solid Br₂.", "Another structure of this formula may hold other molecules, as an isomer does, and then isn't a form of the same compound."], "caution": "Some of these results are doubtful; see the notes after them.", "values": {"formation_energy_eV_per_atom": -0.237, "energy_above_hull_meV_per_atom": 4, "cohesive_energy_eV_per_atom": 2.32, "band_gap_eV": 1.4, "gap_is_direct": false, "least_direct_gap_eV": 1.43, "density_g_per_cm3": 4.55, "volume_Å3_per_atom": 30.14, "magnetic_order": "none", "dimensions_of_bonding": 0, "is_polar": false, "nearest_neighbours_Å": {"Se–Br": 2.33, "Pd–Se": 2.41, "Pd–Br": 2.46}, "neighbours": {"Pd": "2 Se at 2.41 Å and 4 Br (2 at 2.46 and 2 at 3.47 Å) [PdSe₂Br₂ square, angles 80 to 100°; 2 more Br at 3.62 Å]", "Se": "2 Br at 2.33 and 2.36 Å and 1 Pd at 2.41 Å", "Br1": "1 Se at 2.36 Å", "Br2": "1 Se at 2.33 Å", "Br3": "2 Pd at 2.46 and 3.47 Å (95° apart)"}, "lowest_mixture_of_other_formulas": [{"formula": "SeBr4", "space_group": "C2/c", "share_of_atoms": 0.513, "formation_energy_eV_per_atom": -0.154, "structure_is_by_analogy": true}, {"formula": "PdSe2Br2", "space_group": "C2/m", "share_of_atoms": 0.299, "formation_energy_eV_per_atom": -0.31, "structure_is_by_analogy": true}, {"formula": "Pd3Br8", "space_group": "P4_32_12", "share_of_atoms": 0.188, "formation_energy_eV_per_atom": -0.371, "structure_is_by_analogy": true}], "energy_above_that_mixture_meV_per_atom": 4}, "structure": {"cell": {"a": 4.415, "b": 7.297, "c": 8.862, "alpha": 105.31, "beta": 98.14, "gamma": 93.31}, "sites": [["Pd", "1a", 0, 0, 0], ["Se", "2i", 0.339, 0.2281, 0.2129], ["Br", "2i", 0.0838, 0.5031, 0.2107], ["Br", "2i", 0.249, 0.191, 0.4569], ["Br", "2i", 0.3176, 0.146, 0.8478]], "relaxed_in": "r²SCAN+rVV10", "before_relaxation": {"source": "a calculated one from the Materials Project", "space_group": "P-1", "cell": {"a": 4.73, "b": 7.264, "c": 9.015, "alpha": 105.17, "beta": 96.5, "gamma": 93.92}, "sites": [["Pd", "1a", 0, 0, 0], ["Se", "2i", 0.3253, 0.2211, 0.2052], ["Br", "2i", 0.0869, 0.499, 0.2162], ["Br", "2i", 0.2494, 0.1738, 0.4446], ["Br", "2i", 0.318, 0.1381, 0.8507]]}}, "notes_on_the_results": {"notes": ["Through its 4 Br, Pd shares edges with 2 Pd. That count leaves out Se.", "The strongest bonds, judged by their lengths, form separate PdSe₂Br₆ groups, and the shortest contact between those is Se–Br at 3.16 Å.", "Another structure of this formula, one built by analogy with a form of PdSe₂Cl₆, in space group C2/c, lies 1 meV per atom above the crystal, which counts as a tie, and has nearly the same volume.", "No moments survive from a start with parallel spins.", "The band gap is indirect, from the zone-boundary point k = (0, 0.5, 0) to a point near k = (−0.02, 0.24, 0.01). At their nearest, the two edges' k-points lie 0.23 Å⁻¹ apart. The least direct gap lies at a point near k = (−0.01, 0.28, 0.01). Here k is in the reciprocal axes of the conventional cell.", "In our tests on crystals of molecules, so narrow a gap in r²SCAN+rVV10 was typically 25 to 40% narrower than HSE06's."]}, "run_times": {"relaxation_and_ground_state": ["r²SCAN+rVV10 single point (9 atoms, 40 k-points, spin-polarised): 6 s on 16 vCPUs (AMD EPYC).", "r²SCAN+rVV10 relaxation, 3 runs (9 atoms): from 9 s (45 k-points, 7 steps) to 17 s (40 k-points, 13 steps) on 16 vCPUs (AMD EPYC), summing to 39 s.", "r²SCAN+rVV10 single point with band energies, 2 runs (9 atoms, 45 k-points): 6 s (bands at 130 k-points) and 8 s (bands at 76 k-points) on 16 vCPUs (AMD EPYC).", "r²SCAN+rVV10 single point with band energies (9 atoms, 45 k-points, bands at 30 k-points): 14 s on 4 vCPUs (AMD EPYC).", "Together these used 17 vCPU-minutes."]}}